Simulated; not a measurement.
{"formula": "CuInCrS4", "space_group": "Imma", "property": "orbital make-up of the electronic states", "method": {"name": "r²SCAN, with Löwdin's projections of the states", "program": "our DFT code", "known_error": "In our tests on 61 crystals, our DFT code and VASP agreed within 0.05 eV on a centre and 1 point on a share nine times in ten, but another choice of orbitals often changes a share by 10 to 60% of itself, and typically moves a centre by 0.1 eV, or by 0.3 for an early metal's d and 0.7 for a metal's p."}, "notes": ["Our DFT code projects the states on free atoms' orbitals, made orthogonal by Löwdin's method, and our own script averages over energy, so counts and shares are approximate.", "A shell's centre is the mean energy of the middle 80% of its filled states, over all its element's atoms, and its marks are the means around their 10% and 90% points. Its count includes its share of the bonds, so a formally empty shell has one too.", "Energies are from the Fermi level, and states are counted down to −12 eV, or −17 for In 5s, In 5p, Cr 3d and S 3p. A shell may have gaps between its marks, so its centre is a mean and needn't be a level. Weight in a distant band can pull a mark far out, and the centre too.", "Densities of states are of both spins, and are converged to about 5%, except beside narrow peaks and in dips. Those at the Fermi level are averaged over about 0.1 eV, so beside a steep edge they take in its tail.", "The rest of the states lies in shells that aren't named, such as most elements' outer s, or in no orbital, as between the atoms. Most metals' empty p shells aren't projected on, so their neighbours' counts and shares take in part of that weight.", "These states are calculated without spin–orbit coupling, which would split In 5p.", "The remaining notes are on the crystal's structure and ground state.", "Without a U, r²SCAN can turn an insulating sulfide or selenide with moments into a metal, as r²SCAN did GaV₄S₈ in our tests, though most such metals had no gap in HSE06 either.", "r²SCAN can give a metal moments that are too large, or that the real one lacks, and can choose the wrong order."], "structure": {"cell": {"a": 7.102, "b": 7.281, "c": 10.278}, "sites": [["Cu", "4e", 0, 0.25, 0.6267], ["In", "4a", 0, 0, 0], ["Cr", "4c", 0.25, 0.25, 0.25], ["S", "8h", 0, 0.0207, 0.2524], ["S", "8i", 0.2444, 0.25, 0.484]], "relaxed_in": "r²SCAN", "starting_structure": "a calculated one from the Alexandria database"}, "values": {"filled_shells": {"Cu 3d": {"electrons_per_atom": 9.6, "centre_eV": -2.15, "lower_mark_eV": -3.7, "upper_mark_eV": -0.8}, "In 5s": {"electrons_per_atom": 0.9, "centre_eV": -6.43, "lower_mark_eV": -13.5, "upper_mark_eV": -2.2}, "In 5p": {"electrons_per_atom": 1.6, "centre_eV": null, "lower_mark_eV": null, "upper_mark_eV": -1.6}, "Cr 3d": {"electrons_per_atom": 4.7, "centre_eV": -2.11, "lower_mark_eV": -5.2, "upper_mark_eV": -0.7}, "S 3p": {"electrons_per_atom": 4.7, "centre_eV": -2.88, "lower_mark_eV": -5.2, "upper_mark_eV": -0.6}}, "states_at_the_fermi_level_per_eV_per_atom": 0.45, "mean_states_per_eV_per_atom_in_ranges_from_the_fermi_level": {"−1.5 to 0 eV": 0.9, "−0.3 to 0 eV": 0.7, "0 to 0.3 eV": 0.41, "0 to 1.5 eV": 0.096}, "shares_at_the_fermi_level_percent": {"S 3p": 63, "Cu 3d": 23, "Cr 3d": 9, "In 5p": 1, "the rest": 4}, "states_at_the_fermi_level_per_eV_per_atom_of_its_element": {"Cu 3d": 0.73, "In 5s": 0.007, "In 5p": 0.036, "Cr 3d": 0.28, "S 3p": 0.5}}, "ground_state": {"method": "r²SCAN", "program": "our DFT code", "energy_above_hull_meV_per_atom": 69, "magnetic_order": "ferrimagnetic"}, "notes_on_the_results": {"notes": ["Part of In 5p lies far down, among the s bands, which pull its lower mark down to −13.3 eV, and can pull its centre too, which comes out at −6.96 eV, so neither is given as a value.", "Within 1.5 eV of the Fermi level the density of states, per eV and atom and averaged over about 0.1 eV, is highest (1.45) at the lower end of that range. Unaveraged, it is under 0.002, as in a gap or a very light band, from about +0.53 to +1.48 eV."]}, "run_times": {"this_property": ["Our DFT code, r²SCAN single point with density of states (14 atoms, 7×7×7 k-mesh, 13×13×13 k-mesh for the density of states, spin-polarised): 70 s on 16 vCPUs (AMD EPYC)."]}}